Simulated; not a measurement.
{"formula": "Rh6Ga5Al", "space_group": "Immm", "property": "relaxed structure and formation energy", "method": {"name": "r²SCAN", "program": "dft", "known_error": "On alloys and other crystals with few anions or none in our tests, it missed measured formation enthalpies by 0.05 eV per atom and volumes by 1.5% on average. Its competing phases and elements may have used any of our builds. Put on one zero, their energies agreed within 0.13 meV per atom in nine of ten, but about one magnetic run in fifty ended in another state."}, "notes": ["A learned potential took the relaxation's first steps, and DFT finished it. No distortion of lower symmetry was looked for, except any that an order of spins or orbitals brings, so the crystal may be unstable against one.", "The hull is built from a list of measured and predicted phases of these elements, in the same method. Most of those were relaxed by a learned potential and then loosely by DFT, which in a few left the potential's cell as it was.", "In our tests the cohesive energies of 22 transition metals missed by 0.4 eV per atom on average, and a compound carries its elements' errors in proportion.", "The states at the Fermi level are averaged over about 0.1 eV.", "A label such as Rh1 counts that element's sites, in the structure's order.", "The formation energy is relative to fcc Rh, α-Ga and fcc Al.", "Our list of phases has no other structure of this formula, so none was compared."], "values": {"formation_energy_eV_per_atom": -0.8, "energy_above_hull_meV_per_atom": 1, "cohesive_energy_eV_per_atom": 5.0, "band_gap_eV": 0.0, "states_at_fermi_level_per_eV_per_atom": 0.31, "unenhanced_sommerfeld_coefficient_mJ_per_K2_per_mol_of_atoms": 0.73, "density_g_per_cm3": 10.2, "volume_Å3_per_atom": 13.47, "magnetic_order": "none", "dimensions_of_bonding": 3, "is_polar": false, "nearest_neighbours_Å": {"Rh–Ga": 2.58, "Rh–Al": 2.59}, "neighbours": {"Rh1": "6 Ga (2 at 2.58 and 4 at 2.60 Å), 2 Al at 2.60 Å and 6 Rh (1 at 2.99 and 5 at 3.00 Å)", "Rh2": "7 Ga (2 at 2.59, 4 at 2.60 and 1 at 2.62 Å), 1 Al at 2.59 Å and 6 Rh (2 at 2.99 and 4 at 3.00 Å)", "Ga1": "8 Rh (4 at 2.59 and 4 at 2.60 Å), 2 Al at 2.99 Å and 4 Ga at 3.00 Å", "Ga2": "8 Rh (2 at 2.59 and 6 at 2.60 Å) and 6 Ga (2 at 2.99, 2 at 3.00 and 2 at 3.01 Å)", "Ga3": "8 Rh (2 at 2.58, 4 at 2.60 and 2 at 2.62 Å), 2 Al at 2.98 Å and 4 Ga (2 at 2.99 and 2 at 3.01 Å)", "Al": "8 Rh (4 at 2.59 and 4 at 2.60 Å) and 6 Ga (4 at 2.98 and 2 at 2.99 Å)"}, "lowest_mixture_of_other_formulas": [{"formula": "RhGa", "space_group": "Pm-3m", "share_of_atoms": 0.667, "formation_energy_eV_per_atom": -0.727, "structure_is_from": "the Materials Project"}, {"formula": "Rh2GaAl", "space_group": "P4/mmm", "share_of_atoms": 0.333, "formation_energy_eV_per_atom": -0.947, "structure_is_by_analogy": true}], "energy_above_that_mixture_meV_per_atom": 1}, "structure": {"cell": {"a": 4.241, "b": 5.988, "c": 12.728}, "sites": [["Rh", "4g", 0, 0.2499, 0], ["Rh", "8l", 0, 0.25, 0.3335], ["Ga", "2b", 0, 0.5, 0.5], ["Ga", "4i", 0, 0, 0.1671], ["Ga", "4j", 0.5, 0, 0.3353], ["Al", "2c", 0.5, 0.5, 0]], "relaxed_in": "r²SCAN", "before_relaxation": {"source": "a calculated one from the Alexandria database", "space_group": "Immm", "cell": {"a": 4.278, "b": 6.048, "c": 12.899}, "sites": [["Rh", "4g", 0, 0.2506, 0], ["Rh", "8l", 0, 0.2496, 0.3338], ["Ga", "2b", 0, 0.5, 0.5], ["Ga", "4i", 0, 0, 0.1671], ["Ga", "4j", 0.5, 0, 0.3351], ["Al", "2c", 0.5, 0.5, 0]]}}, "notes_on_the_results": {"notes": ["The relaxed crystal is itself among the listed phases, one from Alexandria.", "No lower state came from starting with parallel spins."]}, "run_times": {"relaxation_and_ground_state": ["The learned potential PET-MAD, first guess at the structure, which DFT may not use (12 atoms): 12 s on 4 vCPUs (AMD EPYC).", "r²SCAN single point, 5 runs (12 atoms): from 11 s (192 k-points, light settings) to 29 s (540 k-points) on 4 vCPUs (AMD EPYC), summing to 90 s.", "r²SCAN relaxation, 2 runs (12 atoms): 11 s (243 k-points, 5 steps) and 17 s (540 k-points, 4 steps) on 16 vCPUs (AMD EPYC).", "r²SCAN single point with band energies (12 atoms, 243 k-points, bands at 235 k-points): 12 s on 16 vCPUs (AMD EPYC).", "Together these used 17 vCPU-minutes."]}}